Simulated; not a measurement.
{"formula": "Eu5Sn3H", "space_group": "I4/mcm", "property": "electric field gradients and quadrupole couplings", "method": {"name": "r²SCAN", "program": "dft", "known_error": "In our tests on 74 crystals, none a known magnet or with a U, 83 quadrupole couplings lay typically 10% from the measured ones, but small ones can be far off, and in four salts with nearly degenerate d orbitals Fe's Mössbauer splittings were mostly 1.6 to 3 times too large."}, "notes": ["The gradients are for atoms at rest. Vzz is the tensor's principal value of largest size. A coupling is the size of eQVzz/h, for the isotope's tabulated quadrupole moment Q (Stone, IAEA, INDC(NDS)-0833, 2021). A site's number counts its element's sites in the structure's order.", "Spin–orbit coupling is left out, which can move the gradients at and beside Eu and Sn. In our tests it moved some heavy elements' by next to nothing, and Bi's in Bi₂Se₃ by over half.", "We haven't compared a gradient at Eu with measurement, so the known error doesn't cover it.", "Our tests had no ²H.", "The remaining notes are on the crystal's structure and ground state.", "r²SCAN can make the volume of a compound of divalent Eu 5% too small.", "r²SCAN can choose the wrong magnetic order in a metal."], "caution": "Some of these results are doubtful; see the notes after them.", "values": {"sites": {"Eu1": {"Vzz_1e21_V_per_m2": 12.4, "asymmetry": 0.0, "Vzz_axis": "along c", "isotope": "151Eu", "quadrupole_coupling_size_MHz": 272, "highest_NQR_line_MHz": 81.5}, "Eu2": {"Vzz_1e21_V_per_m2": 5.57, "asymmetry": 0.45, "Vzz_axis": "at 73° to the line to its nearest atom, an H", "isotope": "151Eu", "quadrupole_coupling_size_MHz": 122, "highest_NQR_line_MHz": 35.2}, "Sn1": {"Vzz_1e21_V_per_m2": 9.77, "asymmetry": 0.0}, "Sn2": {"Vzz_1e21_V_per_m2": 18.9, "asymmetry": 0.07}, "H": {"Vzz_1e21_V_per_m2": 0.04}}}, "structure": {"cell": {"a": 8.41, "c": 15.192}, "sites": [["Eu", "4c", 0, 0, 0], ["Eu", "16l", 0.1644, 0.6644, 0.1519], ["Sn", "4a", 0, 0, 0.25], ["Sn", "8h", 0.3766, 0.8766, 0], ["H", "4b", 0, 0.5, 0.25]], "relaxed_in": "r²SCAN", "starting_structure": "a calculated one from the Materials Project"}, "ground_state": {"method": "r²SCAN", "program": "dft", "energy_above_hull_meV_per_atom": 0, "magnetic_order": "antiferromagnetic"}, "notes_on_the_results": {"notes": ["At Sn1, Sn2 and H, a coarser mesh of k-points may change the gradient by up to a quarter, or by 0.04 × 10²¹ V/m² where it is small.", "At H the asymmetry comes out as 0.02, and 2H's coupling and highest NQR line as 0.0027 and 0.0021 MHz. Only Vzz is given as a value, and it shows only that the gradient is near zero, since in a metal so small a one may be mostly the k-mesh's noise.", "The gradients are those of the magnetic state, whose order, uneven filling of the orbitals or slight distortion can give a site a gradient or an asymmetry that the structure's symmetry forbids. Where it makes a site's atoms differ, the largest is given. Vzz runs from +6.06 to +9.77 at Sn1. An NQR line leaves out the hyperfine field of that order, which would split it.", "The remaining notes are on the crystal's structure and ground state.", "In its magnetic order, a distortion shifts atoms by up to 0.06 Å, which is averaged out in the structure that is given.", "r²SCAN puts europium's filled 4f states too high, which often closes a gap. In that functional the crystal's electrons nearly fill whole bands, so the real one may well be a semiconductor.", "Spin–orbit coupling takes the ground state's density of states at the Fermi level from 1.14 to 2.15 per eV per atom. So large a change may come from a sharp peak, and is then unreliable."]}, "run_times": {"this_property": ["r²SCAN single point with electric field gradients, 2 runs (36 atoms, spin-polarised): 2.3 min (75 k-points) and 3.1 min (100 k-points) on 16 vCPUs (AMD EPYC)."]}}